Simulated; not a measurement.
{"series": "Exchange of hydroxide, oxide or water for C₂H₅NO₂, to give Si(IV) with 1 × glycinate, at a net charge of q", "what_changes": "the net charge q, by protons", "about": "These values are gathered from the members' own records, and the series may have further members that aren't given here. A pair of members is compared in the methods that have both. The methods disagree on it if two put it in opposite orders, each by more than any stated margin, and it's otherwise too close to tell if one is within that margin. Signs are counted likewise. A percentage is null where the mean size is within the margin. Agreement between methods doesn't show that they're right.", "quantities": [{"quantity": "log₁₀ K of exchange, with 12 outer waters", "methods_and_checks": ["Single points in def2-TZVPD and SMD water, with any CCSD(T) in a local approximation (DLPNO) and near its basis limit, on B3LYP-D4's structures and vibrations of the lowest forms that a learned potential proposed, at 25 °C. Any CCSD(T) has ωB97M-V's outer waters. All methods share their arrangements, which scatter by about 6 kJ/mol a solute, so small differences between members may be chance. We found too few measured constants of this sort to check it. As a rough guide, this is the check of our binding constants. Against 553 binding constants that were measured, or follow from measured constants, ωB97M-V's values with 12 outer waters were 2.5 powers of ten off on average (50% of their mean size), with a mean error of +1.8."], "members": [{"member": "q = 0", "note": "[Si(OH)₄] + C₂H₅NO₂ ⇌ [Si(C₂H₄NO₂)(OH)₃] + H₂O.", "ωB97M-V": -7.5, "PBE0-D3(BJ)": -9.6, "r²SCAN-D4": -9.6, "CCSD(T)": -7.5}, {"member": "q = −1", "note": "[SiO(OH)₃]⁻ + C₂H₅NO₂ ⇌ [Si(C₂H₄NO₂)(OH)₄]⁻.", "ωB97M-V": -7.0, "PBE0-D3(BJ)": -8.3, "r²SCAN-D4": -9.3, "CCSD(T)": -7.4}, {"member": "q = −2", "note": "[SiO₂(OH)₂]²⁻ + C₂H₅NO₂ + H₂O ⇌ [Si(C₂H₄NO₂)(OH)₅]²⁻.", "ωB97M-V": -7.6, "PBE0-D3(BJ)": -11.2, "r²SCAN-D4": -10.7, "CCSD(T)": -9.1}], "agreement": {"margin": 0.5, "all methods": {"on_each_member's_sign": {"agree": 3, "disagree": 0}, "on_each_pair's_order": {"agree": 1, "disagree": 0, "too_close_to_tell": 2}}, "PBE0-D3(BJ) against ωB97M-V": {"on_each_member's_sign": {"agree": 3, "disagree": 0}, "on_each_pair's_order": {"agree": 1, "disagree": 0, "too_close_to_tell": 2}, "mean_difference": -2.33, "mean_absolute_difference_as_percent_of_the_mean_size": 31.7, "mean_absolute_difference_in_changes_between_members_as_percent_of_their_mean_size": null}, "r²SCAN-D4 against ωB97M-V": {"on_each_member's_sign": {"agree": 3, "disagree": 0}, "on_each_pair's_order": {"agree": 1, "disagree": 0, "too_close_to_tell": 2}, "mean_difference": -2.5, "mean_absolute_difference_as_percent_of_the_mean_size": 33.9, "mean_absolute_difference_in_changes_between_members_as_percent_of_their_mean_size": null}, "CCSD(T) against ωB97M-V": {"on_each_member's_sign": {"agree": 3, "disagree": 0}, "on_each_pair's_order": {"agree": 1, "disagree": 0, "too_close_to_tell": 2}, "mean_difference": -0.633, "mean_absolute_difference_as_percent_of_the_mean_size": 8.6, "mean_absolute_difference_in_changes_between_members_as_percent_of_their_mean_size": null}}}, {"quantity": "log₁₀ K of exchange, with no outer waters", "methods_and_checks": ["Single points in def2-TZVPD and SMD water, with any CCSD(T) in a local approximation (DLPNO) and near its basis limit, on B3LYP-D4's structures and vibrations of the lowest forms that a learned potential proposed, at 25 °C. Each species' form was chosen by ωB97M-V, allowing for outer waters, and so needn't be its lowest without them, or in another method. We found too few measured constants of this sort to check it. As a rough guide, this is the check of our binding constants. Against 553 binding constants that were measured, or follow from measured constants, ωB97M-V's values with no outer waters were 9.3 powers of ten off on average (185% of their mean size), with a mean error of +9.3."], "members": [{"member": "q = 0", "note": "[Si(OH)₄] + C₂H₅NO₂ ⇌ [Si(C₂H₄NO₂)(OH)₃] + H₂O.", "ωB97M-V": -4.8, "PBE0-D3(BJ)": -5.0, "r²SCAN-D4": -5.9, "LC-ωPBE-D3(BJ)": -4.4, "CCSD(T)": -4.8}, {"member": "q = −1", "note": "[SiO(OH)₃]⁻ + C₂H₅NO₂ ⇌ [Si(C₂H₄NO₂)(OH)₄]⁻.", "ωB97M-V": -1.0, "PBE0-D3(BJ)": -0.8, "r²SCAN-D4": -0.9, "LC-ωPBE-D3(BJ)": -1.0, "CCSD(T)": -1.3}, {"member": "q = −2", "note": "[SiO₂(OH)₂]²⁻ + C₂H₅NO₂ + H₂O ⇌ [Si(C₂H₄NO₂)(OH)₅]²⁻.", "ωB97M-V": -0.5, "PBE0-D3(BJ)": -1.7, "r²SCAN-D4": -0.7, "LC-ωPBE-D3(BJ)": -1.5, "CCSD(T)": -2.0}], "agreement": {"margin": 0.5, "all methods": {"on_each_member's_sign": {"agree": 2, "disagree": 0, "too_close_to_tell": 1}, "on_each_pair's_order": {"agree": 2, "disagree": 0, "too_close_to_tell": 1}}, "PBE0-D3(BJ) against ωB97M-V": {"on_each_member's_sign": {"agree": 2, "disagree": 0, "too_close_to_tell": 1}, "on_each_pair's_order": {"agree": 2, "disagree": 0, "too_close_to_tell": 1}, "mean_difference": -0.4, "mean_absolute_difference_as_percent_of_the_mean_size": 25.4, "mean_absolute_difference_in_changes_between_members_as_percent_of_their_mean_size": 32.6}, "r²SCAN-D4 against ωB97M-V": {"on_each_member's_sign": {"agree": 2, "disagree": 0, "too_close_to_tell": 1}, "on_each_pair's_order": {"agree": 2, "disagree": 0, "too_close_to_tell": 1}, "mean_difference": -0.4, "mean_absolute_difference_as_percent_of_the_mean_size": 22.2, "mean_absolute_difference_in_changes_between_members_as_percent_of_their_mean_size": 27.9}, "LC-ωPBE-D3(BJ) against ωB97M-V": {"on_each_member's_sign": {"agree": 2, "disagree": 0, "too_close_to_tell": 1}, "on_each_pair's_order": {"agree": 2, "disagree": 0, "too_close_to_tell": 1}, "mean_difference": -0.2, "mean_absolute_difference_as_percent_of_the_mean_size": 22.2, "mean_absolute_difference_in_changes_between_members_as_percent_of_their_mean_size": 32.6}, "CCSD(T) against ωB97M-V": {"on_each_member's_sign": {"agree": 2, "disagree": 0, "too_close_to_tell": 1}, "on_each_pair's_order": {"agree": 2, "disagree": 0, "too_close_to_tell": 1}, "mean_difference": -0.6, "mean_absolute_difference_as_percent_of_the_mean_size": 28.6, "mean_absolute_difference_in_changes_between_members_as_percent_of_their_mean_size": 34.9}}}, {"quantity": "the product's shortest bond from the centre to that ligand, in Å", "methods_and_checks": ["B3LYP-D4 in C-PCM water, with no outer waters. Each species' form was chosen by ωB97M-V, allowing for outer waters, and so needn't be its lowest without them, or in another method."], "members": [{"member": "q = 0", "note": "In [Si(C₂H₄NO₂)(OH)₃].", "B3LYP-D4": 1.748}, {"member": "q = −1", "note": "In [Si(C₂H₄NO₂)(OH)₄]⁻.", "B3LYP-D4": 2.066}, {"member": "q = −2", "note": "In [Si(C₂H₄NO₂)(OH)₅]²⁻.", "B3LYP-D4": 2.154}]}]}